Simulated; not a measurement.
{"property": "adsorption energy", "adsorbate": "MoCl5", "adsorbate_name": "molybdenum pentachloride", "adsorbate_formula": "Cl5Mo", "surface": "bare RuO₂(110)", "series": ["Adsorption of compounds of Mo on bare RuO₂(110), changing the ligands", "Adsorption of MoCl5 on the bare (110) faces of rutile oxides, changing the metal"], "definition": "The energy of the slab with one adsorbate, less those of the relaxed clean slab and the free adsorbate, so that a negative one means binding. It has no zero-point, thermal or spin–orbit term.", "method": "Plane-wave PAW DFT, with a dipole correction and Gaussian smearing of 0.2 eV, extrapolated to none. r²SCAN+rVV10 relaxed the slabs at a cutoff of 570 eV with a shifted 2×2 mesh, and their energies are single points with a Γ-centred 3×3 mesh. rev-vdW-DF2 and vdW-DF2 each relaxed the lowest structure and its references again, with no search of its own (so a looser form may be lower in it) and with the slab scaled to its own lattice, at 510 eV (570 for vdW-DF2). The free adsorbate is in a box, at Γ with 0.01 eV of smearing. The DFT code's cutoffs are the middle of a smooth edge, and its single points have its search for lower electronic states. Its runs with the adsorbate are spin-polarised, with a free moment.", "slab": "The slab was cut from the bulk crystal, with 3 trilayers. The lowest is held at the bulk's places. Its cell has 72 O and 36 Ru, and one adsorbate on one side, which is 0.85 per nm².", "search": "The learned potential PET-MAD with D3, the learned potential PET-OMat with D3 and another learned potential proposed poses from 288 starts and 96 further moves. DFT took a few steps in 10 trials, and went on to relax 4. The search was for the whole molecule, and didn't look for its reactions, whose products may lie much lower. Starts were put in contact, so a barrier may lie between the gas and a structure here.", "known_errors": "Against 5 measured energies of small molecules on RuO₂, IrO₂ and TiN, r²SCAN+rVV10 failed our check. It missed them by 0.47 eV on average (41% of their mean), mostly binding too strongly. The other methods' errors in the energies were 31% in rev-vdW-DF2, 17% in vdW-DF2 and 36% in RPBE. None of those adsorbates had Cl or Mo. Against the RPA on its own structures, on Cu, Ru, Mo and TiN, r²SCAN+rVV10 bound molecules more strongly by 0.42 eV on average (44%, in 38 cases), and atoms and radicals by 0.45 eV (12%, in 17). rev-vdW-DF2 did so by 21% and 13%. In 70 random cases, two searches that were at least as thorough as this one differed by over 0.05 eV in five (by up to 1.2 eV, or about 50%), and in a sixth only one of them found a minimum with the molecule whole. So a lower structure is missed in a few per cent or more. In 25 cases, 1.3 to 2 times the area moved the energy by 0.02 eV on average (1%), and 0.19 at most. On ten metallic faces two more held layers moved CO's and O's energies by 0.06 eV on average (2%), and by 0.13 at most.", "notes": ["This slab's lowest state is magnetic in r²SCAN+rVV10, and more weakly so in RPBE, which wasn't checked against a measurement.", "That magnetism lowers the clean slab by 2.4 eV in r²SCAN+rVV10, which is probably much exaggerated."], "adsorption_energy_eV": {"r²SCAN+rVV10": -2.34, "rev-vdW-DF2": -2.07, "vdW-DF2": -1.76}, "agreement": "The 3 functionals agree on the sign. They span 0.58 eV, or 25% of r²SCAN+rVV10's value.", "lower_product_from_another_start": {"about": "So in r²SCAN+rVV10 the whole adsorbate is at best metastable. The barrier to this wasn't calculated and may be high, and other products may lie lower.", "binding": "It is split into Cl3Mo (bonded to the surface's O and Ru) and 2 × Cl (bonded to the surface's Ru). Within the adsorbate 2 Mo–Cl bonds opened.", "energy_from_the_same_zero_eV": {"r²SCAN+rVV10": -4.17, "rev-vdW-DF2": -4.1, "vdW-DF2": null}, "why_null": {"vdW-DF2": "It didn't keep this form in that functional. It is split into Cl3MoO (with O from the slab, bonded to the surface's O and Ru) and 2 × Cl (bonded to the surface's Ru). Within the adsorbate 2 Mo–Cl bonds opened. Within the slab 2 Ru–O bonds opened."}}, "log10_of_the_desorption_rate_per_s": {"about": "Only an estimate, which takes the binding energy for the barrier. Its prefactor of 1e16 per second is assumed, and could be off by two or three powers of ten. Each 0.1 eV of error in the energy is about another, and r²SCAN+rVV10 mostly binds too strongly, so the true rate is probably higher, and may lie outside the range. A reaction may come first.", "150 °C": {"r²SCAN+rVV10": -12, "range_over_the_functionals": [-12, -5]}, "300 °C": {"r²SCAN+rVV10": -5, "range_over_the_functionals": [-5, 1]}}, "in_r²SCAN+rVV10": {"geometry": {"about": "A bond here is a distance within 0.4 Å of the sum of two covalent radii, or 0.3 Å with H.", "binding": "2 of its Cl are each bonded to 1 Ru of the surface.", "bonds_to_the_surface": {"adsorbate Cl (which had bonds to 1 Mo) to surface Ru (which had 5 O among its neighbours)": {"ang": [2.4, 2.47], "bond_index_ICOBI": [0.42, 0.32]}}, "height_of_its_lowest_Cl_over_the_outermost_O_ang": 1.15, "its_most_changed_bonds_free_and_adsorbed_ang": {"Mo–Cl": [[2.222, 2.518], [2.235, 2.328], [2.307, 2.223], [2.306, 2.231]]}, "largest_move_in_the_slab_but_for_H_ang": {"Ru": 0.1}, "shortest_distance_to_its_periodic_images_ang": 7.95}, "parts_of_the_energy_eV": {"straining_the_slab": 0.2, "straining_the_adsorbate": 0.33, "joining_the_two_in_those_shapes": -2.87}, "rVV10's_term_within_the_whole_eV": -0.57, "bader_charges_e": {"net_on_the_adsorbate's_atoms": -0.37, "at_its_closest_bonds_before_and_after": {"adsorbate Cl (which had bonds to 1 Mo)": [-0.38, -0.52], "surface Ru (which had 5 O among its neighbours)": [1.74, 1.77]}}, "dipole_of_the_free_adsorbate_debye": 0.6, "work_function_clean_and_covered_eV": [5.68, 6.24], "d_band_centre_of_the_clean_site_from_the_fermi_level_eV": {"Ru": -1.33}, "moments_muB": {"free_adsorbate": 1.0, "clean_slab": 10.1, "slab_with_the_adsorbate": 11.83, "of_which_on_the_adsorbate_by_hirshfeld": 1.75, "sum_of_the_slab's_atoms'_sizes_clean_and_covered": [43.8, 44.0]}, "vibrations": {"about": "Harmonic and unscaled. The slab is fixed but for atoms bonded to the adsorbate (unless 6.5 or more times as heavy as their partner), so some modes are partly the slab's. The zero-point change is with all of it fixed. The adsorbed list has only modes with over 12% of their kinetic energy on the adsorbate. Modes against the surface are rough, and those under 100 cm⁻¹ aren't listed.", "free_per_cm": [442, 415, 394, 383, 321, 184, 177, 175, 147, 123], "adsorbed_per_cm": [436, 416, 378, 339, 335, 296, 254, 237, 203, 190, 149, 147, 134, 116, 100], "change_of_zero_point_energy_on_adsorption_eV": 0.02}, "structure": {"about": "In Å, from the slab's nearest atom, with z along the outward normal.", "cell_ang": [[11.253, 0.0, 0.0], [-4.165, 10.454, 0.0], [0.0, 0.0, 30.0]], "adsorbate": ["Mo 1.13 -1.44 4.00", "Cl 2.33 -2.73 5.45", "Cl 1.19 0.38 5.30", "Cl -0.72 -2.66 4.15", "Cl -0.07 0.09 2.39", "Cl 2.79 -1.83 2.42"], "nearest_atoms_of_the_slab": ["Ru 0.00 0.00 0.00", "Ru 2.57 -1.74 -0.04", "O 4.55 -1.62 0.04", "O -0.62 1.89 0.06", "O 3.19 -3.62 0.05", "O -1.98 -0.12 0.05", "O -1.78 -2.61 1.23", "O 1.97 0.14 0.05", "O 0.60 -1.88 0.06", "O 4.34 0.86 1.25", "O 1.77 2.62 1.24", "O 0.81 -4.34 1.25", "Ru 5.15 -3.49 -0.12"]}}, "as_the_other_functionals_relaxed_it": {"rev-vdW-DF2": {"lattice_longer_by_percent": 0.6, "bond_from_its_Cl_to_Ru_ang": 2.41}, "vdW-DF2": {"lattice_longer_by_percent": 3.1, "bond_from_its_Cl_to_Ru_ang": 2.5}}, "orbital_levels_from_the_vacuum_eV": {"about": "An empty level within 1.2 eV of the vacuum is left out.", "r²SCAN+rVV10": {"free_adsorbate": {"highest_filled": -6.44, "lowest_empty": -5.95}}}, "runs_below": "They are those on the slab with its adsorbate, and any that ran out of memory. The references' had like inputs, and are left out with their warnings. The first steps were stopped after six on purpose, which the DFT code can call a failure.", "run_times": ["relaxations with a learned potential, and not DFT (114 atoms): 10 s on one shared H100.", "search for poses with the learned potential PET-MAD-S 1.6.0 and D3 (114 atoms): 1,048 s on 16 vCPUs (AMD EPYC).", "search for poses with the learned potential PET-OMat-S 1.0.0 and D3 (114 atoms): 861 s on 16 vCPUs (AMD EPYC).", "r²SCAN+rVV10 first steps from several poses in the DFT code, 3 runs (114 atoms): 552 to 1,348 s each on 16 vCPUs (AMD EPYC).", "r²SCAN+rVV10 relaxation, 4 runs (114 atoms): 410 to 3,127 s each on 16 vCPUs (AMD EPYC, Intel Xeon).", "r²SCAN+rVV10 forces at displaced structures, for vibrations, in the DFT code (114 atoms): 5,878 s on 16 vCPUs (Intel Xeon).", "r²SCAN+rVV10 single point, 2 runs (114 atoms): 396 to 705 s each on 32 vCPUs (AMD EPYC).", "run in the DFT code that needed more memory: 662 s on 16 vCPUs (AMD EPYC).", "rev-vdW-DF2 relaxation, 2 runs (114 atoms): 237 to 294 s each on 16 vCPUs (AMD EPYC).", "rev-vdW-DF2 single point, 2 runs (114 atoms): 491 to 3,959 s each on 32 vCPUs (Intel Xeon).", "vdW-DF2 relaxation, 2 runs (114 atoms): 224 to 2,839 s each on 16 vCPUs (AMD EPYC, Intel Xeon).", "vdW-DF2 single point, 2 runs (114 atoms): 292 to 816 s each on 32 vCPUs (AMD EPYC)."]}